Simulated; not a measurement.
{"formula": "Fe4Te3Se", "space_group": "Cmm2", "property": "magnetocrystalline anisotropy and orbital moments", "method": {"name": "r²SCAN with spin–orbit coupling, by second variation with a local stand-in for r²SCAN's exchange–correlation kernel in the spins' response", "program": "dft", "known_error": "On insulators with first-row d³ or high-spin d⁵ ions in our tests, it missed the measured anisotropy by up to 0.35 meV per magnetic atom."}, "notes": ["The finest k-mesh has 600 points, with 208 empty bands and a smearing of 0.05 eV.", "The remaining notes are on the crystal's structure and ground state.", "In square sheets of Fe in tetrahedra, r²SCAN gives moments that are too large, and often a gap. Real crystals with such sheets are mostly metals, with smaller moments or, as in FeSe and LiFeAs, no magnetic order.", "r²SCAN+rVV10 can choose the wrong magnetic order, or give one to a crystal that really has none."], "caution": "Some of these results are doubtful; see the notes after them.", "structure": {"cell": {"a": 5.472, "b": 5.824, "c": 12.073}, "sites": [["Fe", "4c", 0.25, 0.25, 0], ["Fe", "4c", 0.25, 0.25, 0.4825], ["Te", "2a", 0, 0, 0.1386], ["Te", "2a", 0, 0, 0.6215], ["Te", "2b", 0, 0.5, 0.861], ["Se", "2b", 0, 0.5, 0.3675]], "relaxed_in": "r²SCAN+rVV10", "starting_structure": "a calculated one from the Materials Project"}, "values": {"anisotropy_constant_MJ_per_m3": null}, "ground_state": {"method": "r²SCAN+rVV10", "program": "dft", "energy_above_hull_meV_per_atom": 1, "magnetic_order": "antiferromagnetic"}, "notes_on_the_results": {"notes": ["None of the figures below is given as a value, since r²SCAN gives its sheets of Fe a gap and moments that are probably false, and with those it orders FeTe at ten times its measured temperature.", "Spin–orbit coupling is added to the collinear state by second variation. In r²SCAN the spin moments within atomic spheres are Fe1 ±3.05, Fe2 ±3.04 μB. Without spin–orbit coupling, and on a rough k-mesh, the gap is about 0.5 eV.", "The easiest direction comes out as a. Spins along b cost 0.139 meV per magnetic atom more, and along c, the hardest, 0.451. The barrier between the first two is K = 0.46 MJ/m³, to within about 0.02 from the k-points and their smearing. In our tests on insulators semilocal functionals have missed by as much as this K, so which direction is easiest is in some doubt.", "In meV per magnetic atom, the energy along b less that along a is made of −0.012 from spin–orbit coupling in second variation and +0.151 from the dipolar fields of every atom's moment, an anion's too (without a sample's shape). Half the change in each element's spin–orbit energy is Fe −0.011, Te −0.014, Se +0.003. That splits what two elements cause together equally between them, and would add up to the first part if second order were exact. Here the shares add up to −0.022, which is far from it, so they are at best a rough guide to which element causes the anisotropy.", "Orbital moments within atomic spheres, in second variation, with the spins along a and then along b, and positive where parallel to the atom's spin: Fe1 0.098 and 0.090; Fe2 0.081 and 0.075 μB.", "In the calculated order, spins are parallel out to 2.74 Å, and opposed in all of the Fe1–Fe1 pairs at 2.91 Å and in all of the Fe2–Fe2 pairs at 2.91 Å. An element's sites are numbered as they come in the structure. The real crystal's pattern can be another.", "The remaining notes are on the crystal's structure and ground state.", "The crystal's relaxation began in space group P4mm with 8 atoms in the primitive cell, and didn't keep that symmetry."]}, "run_times": {"this_property": ["r²SCAN single point with force-theorem magnetic anisotropy, 2 runs (16 atoms, 75 k-points, spin-polarised): 2.6 min and 5.9 min (600-point k-mesh for the non-self-consistent bands) on 16 vCPUs.", "pymatgen, Ewald sums of magnetic dipoles: 1 s on 4 vCPUs (AMD EPYC).", "Together these used 2.3 vCPU-hours."]}}